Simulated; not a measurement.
{"series": "ZnO with n Ca on cation sites, in a cell of 48 formula units, as a film at +1% strain", "what_changes": "the number n", "about": "These values are gathered from the members' own records, and the series may have further members that aren't given here. A pair of members is compared in the methods that have both. The methods disagree on it if two put it in opposite orders, each by more than any stated margin, and it's otherwise too close to tell if one is within that margin. Signs are counted likewise. A percentage is null where the mean size is within the margin. Agreement between methods doesn't show that they're right.", "quantities": [{"quantity": "the wurtzite phase's gap, in eV", "methods_and_checks": ["DFT, from structures that the learned potential PET-MAD proposed. Each semilocal functional has its own relaxations, and any other method is a single point on those of r²SCAN+rVV10. A film is a bulk cell, strained from its own composition's stress-free wurtzite phase. The gap counts a defect's level. The nearest checks against measurements follow. The HSE06 gap, against AlScN, AlBN, AlYN and ZnMgO films: 12% off on 13 values (mark 10%); the changes are 39% off; 7 of 8 go the right way. This missed our marks."], "members": [{"member": "n = 0 (Zn48O48)", "r²SCAN+rVV10": 1.22, "r²SCAN": 1.27, "PBEsol": 0.73, "LDA": 0.82, "HSE06": 2.57, "G₀W₀@r²SCAN": 3.09}, {"member": "n = 4 (Zn44Ca4O48)", "r²SCAN+rVV10": 1.46, "r²SCAN": 1.51, "PBEsol": 0.99, "LDA": 1.08, "HSE06": 2.79}, {"member": "n = 12 (Zn36Ca12O48)", "r²SCAN+rVV10": 1.87, "r²SCAN": 1.9, "PBEsol": 1.4, "LDA": 1.5, "HSE06": 3.12}], "agreement": {"margin": 0.03, "all methods": {"on_each_member's_sign": {"agree": 3, "disagree": 0}, "on_each_pair's_order": {"agree": 3, "disagree": 0}}, "r²SCAN against r²SCAN+rVV10": {"on_each_member's_sign": {"agree": 3, "disagree": 0}, "on_each_pair's_order": {"agree": 3, "disagree": 0}, "mean_difference": 0.0433, "mean_absolute_difference_as_percent_of_the_mean_size": 2.9, "mean_absolute_difference_in_changes_between_members_as_percent_of_their_mean_size": 3.1}, "PBEsol against r²SCAN+rVV10": {"on_each_member's_sign": {"agree": 3, "disagree": 0}, "on_each_pair's_order": {"agree": 3, "disagree": 0}, "mean_difference": -0.477, "mean_absolute_difference_as_percent_of_the_mean_size": 31.4, "mean_absolute_difference_in_changes_between_members_as_percent_of_their_mean_size": 3.1}, "LDA against r²SCAN+rVV10": {"on_each_member's_sign": {"agree": 3, "disagree": 0}, "on_each_pair's_order": {"agree": 3, "disagree": 0}, "mean_difference": -0.383, "mean_absolute_difference_as_percent_of_the_mean_size": 25.3, "mean_absolute_difference_in_changes_between_members_as_percent_of_their_mean_size": 4.6}, "HSE06 against r²SCAN+rVV10": {"on_each_member's_sign": {"agree": 3, "disagree": 0}, "on_each_pair's_order": {"agree": 3, "disagree": 0}, "mean_difference": 1.31, "mean_absolute_difference_as_percent_of_the_mean_size": 86.4, "mean_absolute_difference_in_changes_between_members_as_percent_of_their_mean_size": 15.4}}}, {"quantity": "the barrier to uniform reversal by the layered hexagonal structure, in meV per formula unit", "methods_and_checks": ["DFT, from structures that the learned potential PET-MAD proposed. Each semilocal functional has its own relaxations, and any other method is a single point on those of r²SCAN+rVV10. A film is a bulk cell, strained from its own composition's stress-free wurtzite phase. A barrier is its top over the starting state, so it leaves out the larger climb from any lower structure on the way. Barriers have no measured values. The nearest checks against measurements follow, for r²SCAN+rVV10. The steepest slope of a uniform reversal's energy against its polarisation, in stress-free cells, against alloy films' coercive fields: 4.0 times as large on 9 values (mark 50%). This missed our marks. In clamped AlScN it's 6 times. Films switch by nuclei and moving walls. That slope's relative changes, against those of coercive fields: the changes are 39% off; 12 of 14 go the right way. This met our marks."], "members": [{"member": "n = 0 (Zn48O48)", "r²SCAN+rVV10": 197.8, "r²SCAN": 199.0, "PBEsol": 198.6, "LDA": 214.3, "HSE06": 235.6, "RPA@r²SCAN": 222.1}, {"member": "n = 4 (Zn44Ca4O48)", "r²SCAN+rVV10": 171.1, "r²SCAN": 172.9, "PBEsol": 173.9, "LDA": 185.9, "HSE06": 206.4}, {"member": "n = 12 (Zn36Ca12O48)", "r²SCAN+rVV10": 121.8, "r²SCAN": 129.4, "PBEsol": 130.9, "LDA": 134.9, "HSE06": 157.3}], "agreement": {"margin": 2.0, "all methods": {"on_each_member's_sign": {"agree": 3, "disagree": 0}, "on_each_pair's_order": {"agree": 3, "disagree": 0}}, "r²SCAN against r²SCAN+rVV10": {"on_each_member's_sign": {"agree": 3, "disagree": 0}, "on_each_pair's_order": {"agree": 3, "disagree": 0}, "mean_difference": 3.53, "mean_absolute_difference_as_percent_of_the_mean_size": 2.2, "mean_absolute_difference_in_changes_between_members_as_percent_of_their_mean_size": 8.4}, "PBEsol against r²SCAN+rVV10": {"on_each_member's_sign": {"agree": 3, "disagree": 0}, "on_each_pair's_order": {"agree": 3, "disagree": 0}, "mean_difference": 4.23, "mean_absolute_difference_as_percent_of_the_mean_size": 2.6, "mean_absolute_difference_in_changes_between_members_as_percent_of_their_mean_size": 10.9}, "LDA against r²SCAN+rVV10": {"on_each_member's_sign": {"agree": 3, "disagree": 0}, "on_each_pair's_order": {"agree": 3, "disagree": 0}, "mean_difference": 14.8, "mean_absolute_difference_as_percent_of_the_mean_size": 9.0, "mean_absolute_difference_in_changes_between_members_as_percent_of_their_mean_size": 4.5}, "HSE06 against r²SCAN+rVV10": {"on_each_member's_sign": {"agree": 3, "disagree": 0}, "on_each_pair's_order": {"agree": 3, "disagree": 0}, "mean_difference": 36.2, "mean_absolute_difference_as_percent_of_the_mean_size": 22.1, "mean_absolute_difference_in_changes_between_members_as_percent_of_their_mean_size": 3.3}}}, {"quantity": "the barrier on the lowest free path found, in meV per formula unit", "methods_and_checks": ["DFT, from structures that the learned potential PET-MAD proposed. Each semilocal functional has its own relaxations, and any other method is a single point on those of r²SCAN+rVV10. A film is a bulk cell, strained from its own composition's stress-free wurtzite phase. A barrier is its top over the starting state, so it leaves out the larger climb from any lower structure on the way. On a free path the rows of atoms needn't reverse in step, so its barrier depends on the cell's size. The main method is r²SCAN+rVV10. The other methods have only the saddle that is highest in the main one. Barriers have no measured values. The nearest checks against measurements follow, for r²SCAN+rVV10. The steepest slope of a uniform reversal's energy against its polarisation, in stress-free cells, against alloy films' coercive fields: 4.0 times as large on 9 values (mark 50%). This missed our marks. In clamped AlScN it's 6 times. Films switch by nuclei and moving walls. That slope's relative changes, against those of coercive fields: the changes are 39% off; 12 of 14 go the right way. This met our marks."], "members": [{"member": "n = 0 (Zn48O48)", "r²SCAN+rVV10": 63.8, "r²SCAN": 58.9, "PBEsol": 56.9, "LDA": 64.1, "HSE06": 56.9}, {"member": "n = 4 (Zn44Ca4O48)", "r²SCAN+rVV10": 54.5, "r²SCAN": 50.0, "PBEsol": 48.7, "LDA": 55.0, "HSE06": 48.7}, {"member": "n = 12 (Zn36Ca12O48)", "r²SCAN+rVV10": 43.7, "r²SCAN": 39.7, "PBEsol": 38.3, "LDA": 44.0, "HSE06": 37.0}], "agreement": {"margin": 2.0, "all methods": {"on_each_member's_sign": {"agree": 3, "disagree": 0}, "on_each_pair's_order": {"agree": 3, "disagree": 0}}, "r²SCAN against r²SCAN+rVV10": {"on_each_member's_sign": {"agree": 3, "disagree": 0}, "on_each_pair's_order": {"agree": 3, "disagree": 0}, "mean_difference": -4.47, "mean_absolute_difference_as_percent_of_the_mean_size": 8.3, "mean_absolute_difference_in_changes_between_members_as_percent_of_their_mean_size": 4.5}, "PBEsol against r²SCAN+rVV10": {"on_each_member's_sign": {"agree": 3, "disagree": 0}, "on_each_pair's_order": {"agree": 3, "disagree": 0}, "mean_difference": -6.03, "mean_absolute_difference_as_percent_of_the_mean_size": 11.2, "mean_absolute_difference_in_changes_between_members_as_percent_of_their_mean_size": 7.5}, "LDA against r²SCAN+rVV10": {"on_each_member's_sign": {"agree": 3, "disagree": 0}, "on_each_pair's_order": {"agree": 3, "disagree": 0}, "mean_difference": 0.367, "mean_absolute_difference_as_percent_of_the_mean_size": 0.7, "mean_absolute_difference_in_changes_between_members_as_percent_of_their_mean_size": 1.0}, "HSE06 against r²SCAN+rVV10": {"on_each_member's_sign": {"agree": 3, "disagree": 0}, "on_each_pair's_order": {"agree": 3, "disagree": 0}, "mean_difference": -6.47, "mean_absolute_difference_as_percent_of_the_mean_size": 12.0, "mean_absolute_difference_in_changes_between_members_as_percent_of_their_mean_size": 5.5}}}, {"quantity": "the polarisation that reverses by the layered hexagonal structure, in μC/cm²", "methods_and_checks": ["DFT, from structures that the learned potential PET-MAD proposed. Each semilocal functional has its own relaxations, and any other method is a single point on those of r²SCAN+rVV10. A film is a bulk cell, strained from its own composition's stress-free wurtzite phase. The nearest checks against measurements follow, for r²SCAN+rVV10. The polarisation, against the remanent one of AlScN, AlBN, AlYN, AlGdN, GaScN and ZnMgO films: 7% off on 15 values (mark 10%); the changes are 37% off; 6 of 6 go the right way. This met our marks."], "members": [{"member": "n = 0 (Zn48O48)", "r²SCAN+rVV10": 81.1, "r²SCAN": 80.5, "PBEsol": 81.5, "LDA": 83.7}, {"member": "n = 4 (Zn44Ca4O48)", "r²SCAN+rVV10": 75.9, "r²SCAN": 75.7, "PBEsol": 76.9, "LDA": 78.9}, {"member": "n = 12 (Zn36Ca12O48)", "r²SCAN+rVV10": 64.4, "r²SCAN": 65.0, "PBEsol": 66.9, "LDA": 67.7}], "agreement": {"margin": 0.3, "all methods": {"on_each_member's_sign": {"agree": 3, "disagree": 0}, "on_each_pair's_order": {"agree": 3, "disagree": 0}}, "r²SCAN against r²SCAN+rVV10": {"on_each_member's_sign": {"agree": 3, "disagree": 0}, "on_each_pair's_order": {"agree": 3, "disagree": 0}, "mean_difference": -0.0667, "mean_absolute_difference_as_percent_of_the_mean_size": 0.6, "mean_absolute_difference_in_changes_between_members_as_percent_of_their_mean_size": 7.2}, "PBEsol against r²SCAN+rVV10": {"on_each_member's_sign": {"agree": 3, "disagree": 0}, "on_each_pair's_order": {"agree": 3, "disagree": 0}, "mean_difference": 1.3, "mean_absolute_difference_as_percent_of_the_mean_size": 1.8, "mean_absolute_difference_in_changes_between_members_as_percent_of_their_mean_size": 12.6}, "LDA against r²SCAN+rVV10": {"on_each_member's_sign": {"agree": 3, "disagree": 0}, "on_each_pair's_order": {"agree": 3, "disagree": 0}, "mean_difference": 2.97, "mean_absolute_difference_as_percent_of_the_mean_size": 4.0, "mean_absolute_difference_in_changes_between_members_as_percent_of_their_mean_size": 4.2}}}]}